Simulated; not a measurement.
{"formula": "CdBeS2", "space_group": "Pmc2_1", "property": "band gap", "method": {"name": "HSE06, without phonons or spin–orbit coupling, but for the values that name the coupling", "program": "dft", "known_error": "In our tests on 150 semiconductors to which it gave 1 to 4 eV, HSE06 missed the measured gap by 0.3 eV on average, and was up to about 1 eV too narrow in ionic ones."}, "structure": {"cell": {"a": 3.695, "b": 6.698, "c": 6.224}, "sites": [["Cd", "2a", 0, 0.1755, 0], ["Be", "2b", 0.5, 0.3453, 0.4942], ["S", "2a", 0, 0.193, 0.4058], ["S", "2b", 0.5, 0.3787, 0.8335]], "relaxed_in": "r²SCAN", "starting_structure": "a calculated one from the Alexandria database"}, "values": {"band_gap_eV": 3.25, "gap_type": "direct", "valence_top_at": "Γ", "conduction_bottom_at": "Γ", "least_direct_gap_eV": 3.25, "band_gap_with_spin_orbit_eV": 3.25}, "ground_state": {"method": "r²SCAN", "program": "dft", "energy_above_hull_meV_per_atom": 63, "band_gap_eV": 2.7, "magnetic_order": "none"}, "notes_on_the_results": {"notes": ["Spin–orbit coupling doesn't change the gap in r²SCAN on this structure, and so is taken not to change HSE06's."]}, "run_times": {"this_property": ["HSE06 single point with band energies (8 atoms, 72 k-points, bands at 1 k-point): 22 s on 16 vCPUs (AMD EPYC).", "r²SCAN+SOC single point with band energies (8 atoms, 60 k-points, with a search for the band edges over many further k-points): 20 s on 16 vCPUs (AMD EPYC).", "Together these used 11 vCPU-minutes.", "Of these, the runs added for a study of the band edges with spin–orbit coupling (methods run: r²SCAN+SOC) used 5.3 vCPU-minutes.", "A calculation may also rest on runs that weren't added for it."]}}